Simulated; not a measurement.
{"formula": "LaPt4Bi", "space_group": "F-43m", "property": "band gap", "method": {"name": "HSE06, without phonons or spin–orbit coupling, but for the values that name the coupling", "program": "dft", "known_error": "In our tests HSE06 closed several narrow gaps, of up to 0.3 eV, and an optical one of 0.75 eV. A zero can also be false where the real crystal has a lower symmetry."}, "caution": "The crystal's structure or ground state is in some doubt; see the notes after the results.", "values": {"band_gap_eV": 0.0, "band_gap_with_spin_orbit_eV": 0.0}, "structure": {"cell": {"a": 7.772}, "sites": [["La", "4a", 0, 0, 0], ["Pt", "16e", 0.6247, 0.6247, 0.6247], ["Bi", "4c", 0.25, 0.25, 0.25]], "relaxed_in": "r²SCAN", "starting_structure": "a calculated one from the Alexandria database"}, "ground_state": {"method": "r²SCAN", "program": "dft", "energy_above_hull_meV_per_atom": 94, "band_gap_eV": 0.0, "band_gap_with_spin_orbit_eV": 0.0, "magnetic_order": "none"}, "notes_on_the_results": {"notes": ["When HSE06 is made self-consistent with spin–orbit coupling, there is still no gap.", "The remaining notes are on the crystal's structure and ground state.", "Spin–orbit coupling takes the ground state's density of states at the Fermi level from 0.39 to 0.57 per eV per atom. So large a change may come from a sharp peak, and is then unreliable."]}, "run_times": {"this_property": ["HSE06 single point with band energies (6 atoms, 5×5×5 k-mesh, bands at 6 k-points): 25 s on 16 vCPUs (Intel Xeon).", "r²SCAN+SOC single point with band energies (6 atoms, 6×6×6 k-mesh, with a search for the band edges over many further k-points): 22 s on 16 vCPUs (Intel Xeon).", "HSE06+SOC single point with band energies (6 atoms, 5×5×5 k-mesh, bands at 4 k-points): 5.5 min on 16 vCPUs (Intel Xeon).", "Together these used 1.7 vCPU-hours."]}}